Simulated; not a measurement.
{"formula": "Sr3Mn2VO9", "space_group": "P2/c", "property": "effective masses", "method": {"name": "r²SCAN+U without spin–orbit coupling or phonons, as the bare bands' conductivity masses, averaged over each edge's carriers at 300 K", "program": "The DFT code and BoltzTraP2 26.3.1", "known_error": "We have no test on magnets, whose masses depend strongly on the functional and the U."}, "notes": ["A carrier's mass is the harmonic mean over directions.", "The distance to the next band is the least at one k-point, among the states within 0.1 eV of the edge.", "The moments are held in their order, which a real crystal may have lost at 300 K. Another order, even of nearly the same energy, can halve or double a heavy mass.", "These masses can depend strongly on the U, and with the same U two codes differed by a quarter in one of our tests. Real carriers in such a crystal may hop as small polarons, which are left out.", "The remaining notes are on the crystal's structure and ground state.", "In our tests on oxides, the gap in r²SCAN with a U missed measured ones by 0.5 eV on average, and was about as often too wide as too narrow.", "r²SCAN+U can choose the wrong magnetic order, or give one to a crystal that really has none."], "caution": "Some of these results are doubtful; see the notes after them.", "values": {"electron_mass_mₑ": 0.65, "electron_masses_by_direction_mₑ": {"at 4° from [101]": 0.25, "at 24° from [10−1]": 2.1, "along b": 35}, "electron_density_of_states_mass_mₑ": 1.7, "effective_density_of_conduction_states_at_300_K_per_cm3": 5.4e+19, "distance_to_the_next_conduction_band_of_its_spin_eV": 0.23, "hole_mass_mₑ": 1.5, "hole_masses_by_direction_mₑ": {"at 9° from c": 0.85, "along b": 1.9, "at 9° from the normal to the bc plane": 4.2}, "hole_density_of_states_mass_mₑ": 2.2, "effective_density_of_valence_states_at_300_K_per_cm3": 8.2e+19, "distance_to_the_next_valence_band_of_its_spin_eV": 0.19}, "structure": {"cell": {"a": 6.665, "b": 5.476, "c": 9.388, "beta": 90.66}, "sites": [["Sr", "2e", 0, 0.2453, 0.25], ["Sr", "4g", 0.3286, 0.2424, 0.5837], ["Mn", "4g", 0.1628, 0.2493, 0.9175], ["V", "2f", 0.5, 0.2589, 0.25], ["O", "2a", 0, 0, 0], ["O", "2c", 0, 0.5, 0], ["O", "2e", 0, 0.7367, 0.25], ["O", "4g", 0.3348, 0.0161, 0.8321], ["O", "4g", 0.3363, 0.2444, 0.087], ["O", "4g", 0.3413, 0.4741, 0.3326]], "relaxed_in": "r²SCAN+U (U = 1.7 eV on Mn and 1 eV on V)", "starting_structure": "a calculated one from the Alexandria database"}, "ground_state": {"method": "r²SCAN+U", "program": "dft", "energy_above_hull_meV_per_atom": 48, "magnetic_order": "antiferromagnetic"}, "notes_on_the_results": {"notes": ["The gap of these bands, 0.52 eV, is well under HSE06's, 1.27, but HSE06 can overstate the gaps of such compounds, so either may be the nearer.", "The real crystal may be a metal, without these band edges.", "The magnetic cell is twice as large as the crystal's primitive cell. That folds the bands, so the next band can be the same one, brought from another wavevector.", "The remaining notes are on the crystal's structure and ground state.", "The crystal's relaxation began in space group P-3m1 with 15 atoms in the primitive cell, and didn't keep that symmetry.", "Against the structure on which the magnetic orders were first compared, the lowest one's relaxation shifts atoms by up to 0.12 Å."]}, "run_times": {"this_property": ["r²SCAN+U single point with band energies, 9 runs (60 atoms, 72 k-points, spin-polarised): from 92 s (bands at 30 k-points) to 5.5 min (bands at 160 k-points) on 16 vCPUs (AMD EPYC), summing to 36 min.", "BoltzTraP2, band interpolation and Boltzmann transport (60 atoms, 8 bands, 529 irreducible k-points): 13 s on 4 vCPUs (AMD EPYC).", "Together these used 9.6 vCPU-hours."]}}